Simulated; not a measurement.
{"formula": "NaYP2O7", "space_group": "P2_1", "property": "Raman spectrum", "method": {"name": "harmonic modes at Γ, from force constants, Born charges and Raman tensors by perturbation theory in r²SCAN, with Placzek's formula for a powder's areas at 532 nm and 300 K, off resonance", "program": "The DFT code, with our own scripts for the modes, their symmetries and their areas", "known_error": "In our tests on 40 insulators, half of 110 measured Raman lines were met within 1.4%, and nine in ten within 7%; the line of largest area was the one that is measured strongest in 8 of 10 crystals (whose spectra we took from memory), and no efficiency was set against a measured one."}, "notes": ["Strongest means of largest area. Widths aren't calculated, and a narrow line may stand taller.", "Only a few kinds of bond are examined in naming a mode's motion, so it may also stretch others.", "Stability away from Γ wasn't calculated.", "The remaining notes are on the crystal's structure and ground state.", "The gap in r²SCAN is typically 20 to 30% too narrow, by our tests."], "values": {"lines_allowed_by_symmetry": 63, "strongest_line_cm-1": 765, "strongest_line_percent_of_area": 14, "strongest_line_efficiency_1e-9_per_cm_per_sr": 22, "total_efficiency_1e-9_per_cm_per_sr": 150, "lines": [{"frequency_cm-1": 56, "symmetry": "B", "area_percent_of_strongest": 3, "kinetic_energy_and_motion": "O 49%, Y 33%, P 16%"}, {"frequency_cm-1": 69, "symmetry": "A", "area_percent_of_strongest": 17, "kinetic_energy_and_motion": "O 34%, Y 33%, P 19%"}, {"frequency_cm-1": 81, "symmetry": "A", "area_percent_of_strongest": 30, "kinetic_energy_and_motion": "O 70%; turns P₂O₇ groups"}, {"frequency_cm-1": 103, "symmetry": "B", "area_percent_of_strongest": "<1", "kinetic_energy_and_motion": "O 84%; turns P₂O₇ groups"}, {"frequency_cm-1": 112, "symmetry": "A", "area_percent_of_strongest": 3, "kinetic_energy_and_motion": "O 85%; turns P₂O₇ groups"}, {"frequency_cm-1": 114, "symmetry": "A", "area_percent_of_strongest": 2, "kinetic_energy_and_motion": "O 48%, Na 32%"}, {"frequency_cm-1": 128, "symmetry": "A", "area_percent_of_strongest": 4, "kinetic_energy_and_motion": "Na 64%, O 24%"}, {"frequency_cm-1": 133, "symmetry": "B", "area_percent_of_strongest": 6, "kinetic_energy_and_motion": "Na 62%, O 28%"}, {"frequency_cm-1": 140, "symmetry": "A", "area_percent_of_strongest": 11, "kinetic_energy_and_motion": "O 50%, P 24%, Y 21%"}, {"frequency_cm-1": 141, "symmetry": "A", "area_percent_of_strongest": 9, "kinetic_energy_and_motion": "O 68%"}, {"frequency_cm-1": 142, "symmetry": "B", "area_percent_of_strongest": 4, "kinetic_energy_and_motion": "O 70%"}, {"frequency_cm-1": 152, "symmetry": "B", "area_percent_of_strongest": "<1", "kinetic_energy_and_motion": "O 70%, Na 22%"}, {"frequency_cm-1": 159, "symmetry": "B", "area_percent_of_strongest": 2, "kinetic_energy_and_motion": "Na 44%, O 38%"}, {"frequency_cm-1": 168, "symmetry": "A", "area_percent_of_strongest": 6, "kinetic_energy_and_motion": "O 85%"}, {"frequency_cm-1": 172, "symmetry": "B", "area_percent_of_strongest": "<1", "kinetic_energy_and_motion": "Na 56%, O 23%, Y 19%"}, {"frequency_cm-1": 174, "symmetry": "A", "area_percent_of_strongest": 5, "kinetic_energy_and_motion": "Na 71%, O 23%"}, {"frequency_cm-1": 177, "symmetry": "B", "area_percent_of_strongest": 10, "kinetic_energy_and_motion": "O 69%, Y 15%"}, {"frequency_cm-1": 198, "symmetry": "A", "area_percent_of_strongest": 3, "kinetic_energy_and_motion": "Na 70%"}, {"frequency_cm-1": 218, "symmetry": "B", "area_percent_of_strongest": "<1", "kinetic_energy_and_motion": "O 39%, Na 37%, Y 20%"}, {"frequency_cm-1": 221, "symmetry": "A", "area_percent_of_strongest": 2, "kinetic_energy_and_motion": "Y 47%, O 38%"}, {"frequency_cm-1": 223, "symmetry": "B", "area_percent_of_strongest": 2, "kinetic_energy_and_motion": "O 47%, Y 29%, Na 19%"}, {"frequency_cm-1": 232, "symmetry": "A", "area_percent_of_strongest": 3, "kinetic_energy_and_motion": "Y 46%, O 41%"}, {"frequency_cm-1": 239, "symmetry": "B", "area_percent_of_strongest": 2, "kinetic_energy_and_motion": "O 41%, Y 36%, Na 16%"}, {"frequency_cm-1": 249, "symmetry": "B", "area_percent_of_strongest": 2, "kinetic_energy_and_motion": "O 77%, Y 15%; bends P₂O₇ groups"}, {"frequency_cm-1": 265, "symmetry": "A", "area_percent_of_strongest": 27, "kinetic_energy_and_motion": "O 67%, Y 26%"}, {"frequency_cm-1": 290, "symmetry": "B", "area_percent_of_strongest": "<1", "kinetic_energy_and_motion": "O 53%, Y 39%; stretches Y–O"}, {"frequency_cm-1": 291, "symmetry": "A", "area_percent_of_strongest": 36, "kinetic_energy_and_motion": "O 78%, Y 16%; bends P₂O₇ groups"}, {"frequency_cm-1": 323, "symmetry": "B", "area_percent_of_strongest": "<1", "kinetic_energy_and_motion": "O 84%; bends P₂O₇ groups"}, {"frequency_cm-1": 333, "symmetry": "A", "area_percent_of_strongest": 4, "kinetic_energy_and_motion": "O 87%; bends P₂O₇ groups"}, {"frequency_cm-1": 351, "symmetry": "B", "area_percent_of_strongest": 9, "kinetic_energy_and_motion": "O 90%; bends P₂O₇ groups"}, {"frequency_cm-1": 354, "symmetry": "A", "area_percent_of_strongest": 5, "kinetic_energy_and_motion": "O 87%; bends P₂O₇ groups"}, {"frequency_cm-1": 377, "symmetry": "A", "area_percent_of_strongest": 12, "kinetic_energy_and_motion": "O 87%; bends P₂O₇ groups"}, {"frequency_cm-1": 400, "symmetry": "B", "area_percent_of_strongest": 10, "kinetic_energy_and_motion": "O 87%; bends P₂O₇ groups"}, {"frequency_cm-1": 418, "symmetry": "A", "area_percent_of_strongest": 3, "kinetic_energy_and_motion": "O 96%; bends P₂O₇ groups"}, {"frequency_cm-1": 427, "symmetry": "B", "area_percent_of_strongest": 14, "kinetic_energy_and_motion": "O 96%; bends P₂O₇ groups"}, {"frequency_cm-1": 476, "symmetry": "B", "area_percent_of_strongest": 5, "kinetic_energy_and_motion": "O 90%; bends P₂O₇ groups"}, {"frequency_cm-1": 484, "symmetry": "A", "area_percent_of_strongest": 8, "kinetic_energy_and_motion": "O 89%; bends P₂O₇ groups"}, {"frequency_cm-1": 506, "symmetry": "A", "area_percent_of_strongest": 4, "kinetic_energy_and_motion": "O 69%, P 31%; bends P₂O₇ groups"}, {"frequency_cm-1": 509, "symmetry": "B", "area_percent_of_strongest": 4, "kinetic_energy_and_motion": "O 60%, P 39%; bends P₂O₇ groups"}, {"frequency_cm-1": 515, "symmetry": "B", "area_percent_of_strongest": 4, "kinetic_energy_and_motion": "O 65%, P 35%; bends P₂O₇ groups"}, {"frequency_cm-1": 530, "symmetry": "A", "area_percent_of_strongest": 3, "kinetic_energy_and_motion": "O 59%, P 38%; bends P₂O₇ groups"}, {"frequency_cm-1": 551, "symmetry": "A", "area_percent_of_strongest": 13, "kinetic_energy_and_motion": "O 73%, P 27%; bends P₂O₇ groups"}, {"frequency_cm-1": 558, "symmetry": "B", "area_percent_of_strongest": 7, "kinetic_energy_and_motion": "O 72%, P 28%; bends P₂O₇ groups"}, {"frequency_cm-1": 574, "symmetry": "A", "area_percent_of_strongest": 2, "kinetic_energy_and_motion": "O 76%, P 22%; bends P₂O₇ groups"}, {"frequency_cm-1": 578, "symmetry": "B", "area_percent_of_strongest": 2, "kinetic_energy_and_motion": "O 77%, P 21%; bends P₂O₇ groups"}, {"frequency_cm-1": 641, "symmetry": "B", "area_percent_of_strongest": 2, "kinetic_energy_and_motion": "O 73%, P 26%; bends P₂O₇ groups"}, {"frequency_cm-1": 650, "symmetry": "A", "area_percent_of_strongest": 4, "kinetic_energy_and_motion": "O 74%, P 24%; bends P₂O₇ groups"}, {"frequency_cm-1": 747, "symmetry": "B", "area_percent_of_strongest": "<1", "kinetic_energy_and_motion": "O 53%, P 47%; stretches P–O symmetrically"}, {"frequency_cm-1": 765, "symmetry": "A", "area_percent_of_strongest": 100, "kinetic_energy_and_motion": "O 56%, P 44%; stretches P–O symmetrically"}, {"frequency_cm-1": 927, "symmetry": "A", "area_percent_of_strongest": 12, "kinetic_energy_and_motion": "O 77%, P 23%; stretches P–O"}, {"frequency_cm-1": 929, "symmetry": "B", "area_percent_of_strongest": "<1", "kinetic_energy_and_motion": "O 78%, P 22%; stretches P–O antisymmetrically"}, {"frequency_cm-1": 1012, "symmetry": "A", "area_percent_of_strongest": 2, "kinetic_energy_and_motion": "O 97%; stretches P–O"}, {"frequency_cm-1": 1014, "symmetry": "B", "area_percent_of_strongest": "<1", "kinetic_energy_and_motion": "O 97%; stretches P–O"}, {"frequency_cm-1": 1053, "symmetry": "B", "area_percent_of_strongest": 2, "kinetic_energy_and_motion": "O 77%, P 22%; stretches P–O"}, {"frequency_cm-1": 1065, "symmetry": "A", "area_percent_of_strongest": 45, "kinetic_energy_and_motion": "O 62%, P 37%; stretches P–O antisymmetrically"}, {"frequency_cm-1": 1071, "symmetry": "A", "area_percent_of_strongest": 29, "kinetic_energy_and_motion": "O 63%, P 37%; stretches P–O"}, {"frequency_cm-1": 1073, "symmetry": "B", "area_percent_of_strongest": 43, "kinetic_energy_and_motion": "O 58%, P 42%; stretches P–O antisymmetrically"}, {"frequency_cm-1": 1094, "symmetry": "A", "area_percent_of_strongest": 54, "kinetic_energy_and_motion": "O 68%, P 32%; stretches P–O"}, {"frequency_cm-1": 1099, "symmetry": "B", "area_percent_of_strongest": 19, "kinetic_energy_and_motion": "O 58%, P 42%; stretches P–O antisymmetrically"}, {"frequency_cm-1": 1120, "symmetry": "A", "area_percent_of_strongest": 37, "kinetic_energy_and_motion": "O 60%, P 40%; stretches P–O antisymmetrically"}, {"frequency_cm-1": 1129, "symmetry": "B", "area_percent_of_strongest": 10, "kinetic_energy_and_motion": "O 59%, P 41%; stretches P–O antisymmetrically"}, {"frequency_cm-1": 1163, "symmetry": "A", "area_percent_of_strongest": 35, "kinetic_energy_and_motion": "O 57%, P 43%; stretches P–O antisymmetrically"}, {"frequency_cm-1": 1201, "symmetry": "B", "area_percent_of_strongest": 3, "kinetic_energy_and_motion": "O 62%, P 38%; stretches P–O antisymmetrically"}], "optical_modes_by_where_symmetry_allows_them": {"Raman and infrared": "32A + 31B"}, "mean_electronic_permittivity": 2.51}, "structure": {"cell": {"a": 7.081, "b": 5.326, "c": 8.679, "beta": 110.75}, "sites": [["Na", "2a", 0.1647, 0, 0.0526], ["Y", "2a", 0.2069, 0.5043, 0.7518], ["P", "2a", 0.1262, 0.5266, 0.3141], ["P", "2a", 0.4498, 0.478, 0.1887], ["O", "2a", 0.0233, 0.7451, 0.2018], ["O", "2a", 0.035, 0.2798, 0.2326], ["O", "2a", 0.1264, 0.5599, 0.4865], ["O", "2a", 0.2872, 0.5614, 0.0288], ["O", "2a", 0.3581, 0.1304, 0.7675], ["O", "2a", 0.3599, 0.5322, 0.3321], ["O", "2a", 0.4888, 0.1965, 0.1903]], "relaxed_in": "r²SCAN", "starting_structure": "a measured one from the Crystallography Open Database"}, "ground_state": {"method": "r²SCAN", "program": "dft", "energy_above_hull_meV_per_atom": 21, "magnetic_order": "none"}, "notes_on_the_results": {"notes": ["In the vibration at 765 cm⁻¹, with the largest move of an atom taken as 0.1 Å, the first-order changes of length include +0.01 to +0.11 Å for P–O (1.51 to 1.61 Å long, and changing most at 1.61), −0.03 to −0.02 Å for Y–O (2.19 to 2.30 Å long, and changing most at 2.29) and −0.03 to +0.01 Å for Na–O (2.33 to 2.65 Å long, and changing most at 2.33).", "For the three strongest lines, the sites with at least 15% of the kinetic energy are: O6 (31%), P2 (22%) and P1 (22%) in the A line at 765 cm⁻¹; O4 (40%) and P2 (27%) in the A line at 1094 cm⁻¹; O1 (41%), P1 (28%) and O7 (17%) in the A line at 1065 cm⁻¹. An element's sites are numbered in the structure's order.", "Polar modes are given at their transverse frequencies, with only the Raman area that is scattered within about 15 cm⁻¹ of those. Their longitudinal and oblique waves scatter at other frequencies, up to 1242 cm⁻¹, and are left out of the lines, the total and the shares."]}, "run_times": {"this_property": ["r²SCAN DFPT Γ-point phonons, permittivity and Born charges with their ground state (22 atoms, 36 k-points, further k-points of its own for the field's response): 74 s on 16 vCPUs (Intel Xeon).", "r²SCAN DFPT Raman tensors and χ⁽²⁾ with their ground state (22 atoms, 18 k-points, 36-point k-mesh for the density and further k-points of its own for the field's response): 97 s on 16 vCPUs (AMD EPYC).", "Together these used 46 vCPU-minutes."]}}